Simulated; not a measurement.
{"formula": "RbTlS5", "space_group": "Cm", "property": "refractive index and optical absorption", "method": {"name": "r²SCAN+rVV10 by independent particles, moved to HSE06's gap, without excitons, local fields, phonons or spin–orbit coupling", "program": "dft", "known_error": "In our tests on 54 crystals with direct gaps over 1.2 eV, it missed the refractive index measured below the gap by 3% on average, while Abbe numbers were about a quarter too high, and absorption near the edge was often only half the measured."}, "notes": ["Local fields, which are strong in a molecule or a molecular ion, would lower the index most along its bonds, and can halve the birefringence. If p, d or f levels of Tl form a band edge, spin–orbit coupling mixes them, which can brighten a weak or forbidden transition, though not one that parity forbids.", "The onsets share the error of HSE06's gap. In our tests on 150 semiconductors to which it gave 1 to 4 eV, HSE06 missed the measured gap by 0.3 eV on average, and was up to about 1 eV too narrow in ionic ones.", "Coordinates of k are in the reciprocal axes of the conventional cell.", "The remaining notes are on the crystal's structure and ground state.", "The gap in r²SCAN+rVV10 is typically 20 to 30% too narrow, by our tests."], "caution": "Some of these results are doubtful; see the notes after them.", "structure": {"cell": {"a": 10.278, "b": 9.018, "c": 4.331, "beta": 109.13}, "sites": [["Rb", "2a", 0, 0, 0], ["Tl", "2a", 0.3787, 0, 0.8416], ["S", "2a", 0.6961, 0, 0.2133], ["S", "4b", -0.0029, 0.2798, 0.4858], ["S", "4b", 0.196, 0.3133, 0.4939]], "relaxed_in": "r²SCAN+rVV10", "starting_structure": "a guess, made by putting other elements into another crystal's structure, and relaxing or resizing it with learned potentials"}, "values": {"refractive_index_at_long_wavelengths": 2.34, "electronic_permittivity": 5.47, "refractive_index_at_589_nm": 2.56, "refractive_index_at_589_nm_by_polarisation": {"at 32° from c": 2.28, "along b": 2.67, "at 13° from a": 2.7}, "birefringence_at_long_wavelengths": 0.339, "birefringence_at_589_nm": 0.419, "abbe_number": null, "onset_of_direct_absorption_at_1_per_μm_eV": 2.56, "onset_above_band_gap_eV": 0.33, "onset_of_direct_absorption_at_10_per_μm_eV": 2.78, "direct_absorption_at_589_nm_per_μm": 0, "efficiency_of_an_ideal_solar_cell_0.5_μm_thick_by_direct_absorption_percent": 9.7}, "ground_state": {"method": "r²SCAN+rVV10", "program": "dft", "energy_above_hull_meV_per_atom": 19, "magnetic_order": "none"}, "notes_on_the_results": {"notes": ["Every transition is moved up by 0.71 eV, which makes the least direct gap 2.56 eV, as in HSE06. The band gap in HSE06 is 2.22 eV, and without phonons nothing is absorbed between the two.", "The transition across r²SCAN+rVV10's least direct gap, at a point near k = (0.04, 0.39, 0.2), is weak: its Kane energy 2|p|²/m is 0.48 eV, as a mean over polarisations. The first transition at that point whose mean Kane energy is 1 eV or more lies 2.89 eV higher.", "The polarisations' onsets lie close together: their spread, from where one reaches 1 per μm to where all do, is 0.06 eV.", "Up to 10 eV, the mean ε₂, smoothed by 0.1 eV, has peaks of 3.2 at 3.0 eV, 6.4 at 6.6 eV and 4.6 at 8.5 eV.", "The mean index rises by 0.4614 from 656 to 486 nm, for an Abbe number of 3.4, which doesn't count, since the crystal absorbs at or near those wavelengths.", "Sunlight (AM1.5G) offers 10.2 mA/cm² above the band gap of 2.22 eV, of which a film 500 nm thick on a mirror, with no reflection at its front, absorbs 5.5 by direct transitions. With only the radiative loss of a perfect absorber with that gap, a film's efficiency would be 9.7%. With so indirect a gap a real film also absorbs with a phonon's help, as silicon does, and could be far more efficient.", "Spin–orbit coupling, which is left out, narrows the least direct gap by 0.07 eV, and may move the onsets by as much.", "The remaining notes are on the crystal's structure and ground state.", "The crystal's relaxation moved far from the starting structure."]}, "run_times": {"this_property": ["HSE06 single point with band energies (7 atoms, 60 k-points, bands at 7 k-points): 18 s on 16 vCPUs (Intel Xeon).", "r²SCAN+rVV10 single point with independent-particle optics (7 atoms, 90 k-points, 61 bands, k·p interpolation between the k-points): 53 s on 4 vCPUs (Intel Xeon).", "r²SCAN+rVV10 single point with independent-particle optics (7 atoms, 90 k-points, 1 k-point for the optics, 14 empty bands): 37 s on 4 vCPUs (Intel Xeon).", "Together these used 11 vCPU-minutes."]}}